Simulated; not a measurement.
{"series": "CH2C(CH2)NCH* → CH2C(CH2)N* + CH*, on the clean faces of conductors", "what_changes": "the face", "about": "These values are gathered from the members' own records, and the series may have further members that aren't given here. A pair of members is compared in the methods that have both. The methods disagree on it if two put it in opposite orders, each by more than any stated margin, and it's otherwise too close to tell if one is within that margin. Signs are counted likewise. A percentage is null where the mean size is within the margin. Agreement between methods doesn't show that they're right.", "quantities": [{"quantity": "the reaction's energy, in eV", "methods_and_checks": ["Plane-wave PAW DFT. rev-vdW-DF2 made the structures and vibrations, from starts that learned potentials proposed, and r²SCAN+rVV10, optB88-vdW and RPBE are single points on those structures. optB88-vdW is close kin to rev-vdW-DF2, so their agreement shows little, and RPBE has no dispersion, so it binds large fragments too weakly. A star marks what is adsorbed. Each fragment is alone in its cell on a clean face, where a film that grows is crowded and rough. Energies are electronic, with no zero-point energy unless they say so. Against 9 binding energies of H, O and small molecules on Ru, Rh and Ir, derived from measurements, the mean absolute error was 0.33 eV (29% of the mean size) in rev-vdW-DF2, 0.49 (43%) in r²SCAN+rVV10, 0.33 (29%) in optB88-vdW and 0.29 (25%) in RPBE. In rev-vdW-DF2, all of them were too strong. RPBE's error is mostly that of NH₃ and two alkanes, which it binds too weakly or not at all. In rev-vdW-DF2, 7 differences between them of over 0.2 eV (0.61 on average) were 25% off, and 100% had the right sign. So rev-vdW-DF2 missed our pass mark (0.2 eV and 25%, with differences under 50% off and 85% right in sign). Trends between faces are barely tested. No measured case had a halogen, a precursor or a large ligand, or was on Mo or a compound."], "members": [{"member": "CoSi₂(111)", "rev-vdW-DF2": 0.17, "r²SCAN+rVV10": 0.08, "optB88-vdW": 0.2, "RPBE": 0.22}, {"member": "NiSi(010)", "rev-vdW-DF2": -0.54, "r²SCAN+rVV10": -0.67, "optB88-vdW": -0.58, "RPBE": -0.62}], "agreement": {"margin": 0.05, "all methods but RPBE": {"on_each_member's_sign": {"agree": 2, "disagree": 0}, "on_each_pair's_order": {"agree": 1, "disagree": 0}}, "all methods": {"on_each_member's_sign": {"agree": 2, "disagree": 0}, "on_each_pair's_order": {"agree": 1, "disagree": 0}}, "r²SCAN+rVV10 against rev-vdW-DF2": {"on_each_member's_sign": {"agree": 2, "disagree": 0}, "on_each_pair's_order": {"agree": 1, "disagree": 0}, "mean_difference": -0.11, "mean_absolute_difference_as_percent_of_the_mean_size": 31.0, "mean_absolute_difference_in_changes_between_members_as_percent_of_their_mean_size": 5.6}, "optB88-vdW against rev-vdW-DF2": {"on_each_member's_sign": {"agree": 2, "disagree": 0}, "on_each_pair's_order": {"agree": 1, "disagree": 0}, "mean_difference": -0.005, "mean_absolute_difference_as_percent_of_the_mean_size": 9.9, "mean_absolute_difference_in_changes_between_members_as_percent_of_their_mean_size": 9.9}, "RPBE against rev-vdW-DF2": {"on_each_member's_sign": {"agree": 2, "disagree": 0}, "on_each_pair's_order": {"agree": 1, "disagree": 0}, "mean_difference": -0.015, "mean_absolute_difference_as_percent_of_the_mean_size": 18.3, "mean_absolute_difference_in_changes_between_members_as_percent_of_their_mean_size": 18.3}}}, {"quantity": "the barrier, as the rise from the reactants to the highest of them, the top and the products, in eV", "methods_and_checks": ["Plane-wave PAW DFT. rev-vdW-DF2 made the structures and vibrations, from starts that learned potentials proposed, and r²SCAN+rVV10, optB88-vdW and RPBE are single points on those structures. optB88-vdW is close kin to rev-vdW-DF2, so their agreement shows little, and RPBE has no dispersion, so it binds large fragments too weakly. A star marks what is adsorbed. Each fragment is alone in its cell on a clean face, where a film that grows is crowded and rough. Energies are electronic, with no zero-point energy unless they say so. Against 15 barriers of small molecules on Ru, Rh, Ir and NiAl, derived from measurements (three are those of functionals that match molecular beams, one of them RPBE), the mean absolute error was 0.41 eV (46% of the mean size) in rev-vdW-DF2, 0.50 (55%) in r²SCAN+rVV10, 0.35 (39%) in optB88-vdW and 0.16 (18%) in RPBE. On average rev-vdW-DF2 put the 7 from the gas 0.56 eV (77%) too low, the 5 splittings on the surface 0.29 eV (31%) too low and the 3 recombinations 0.28 eV (22%) too high. In rev-vdW-DF2, 29 differences between them of over 0.2 eV (0.87 on average) were 58% off, and 86% had the right sign. So rev-vdW-DF2 missed our pass mark (0.2 eV and 25%, with differences under 50% off and 85% right in sign). RPBE met it. Trends between faces are barely tested. No measured case had a halogen, a precursor or a large ligand, or was on Mo or a silicide."], "members": [{"member": "CoSi₂(111)", "rev-vdW-DF2": 0.86, "r²SCAN+rVV10": 0.89, "optB88-vdW": 0.89, "RPBE": 0.87}, {"member": "NiSi(010)", "note": "On a rigid slab the saddle has no imaginary mode, so its lowest one is left out of the rates.", "rev-vdW-DF2": 1.15, "r²SCAN+rVV10": 1.14, "optB88-vdW": 1.09, "RPBE": 1.03}], "agreement": {"margin": 0.05, "all methods but RPBE": {"on_each_member's_sign": {"agree": 2, "disagree": 0}, "on_each_pair's_order": {"agree": 1, "disagree": 0}}, "all methods": {"on_each_member's_sign": {"agree": 2, "disagree": 0}, "on_each_pair's_order": {"agree": 1, "disagree": 0}}, "r²SCAN+rVV10 against rev-vdW-DF2": {"on_each_member's_sign": {"agree": 2, "disagree": 0}, "on_each_pair's_order": {"agree": 1, "disagree": 0}, "mean_difference": 0.01, "mean_absolute_difference_as_percent_of_the_mean_size": 2.0, "mean_absolute_difference_in_changes_between_members_as_percent_of_their_mean_size": 13.8}, "optB88-vdW against rev-vdW-DF2": {"on_each_member's_sign": {"agree": 2, "disagree": 0}, "on_each_pair's_order": {"agree": 1, "disagree": 0}, "mean_difference": -0.015, "mean_absolute_difference_as_percent_of_the_mean_size": 4.5, "mean_absolute_difference_in_changes_between_members_as_percent_of_their_mean_size": 31.0}, "RPBE against rev-vdW-DF2": {"on_each_member's_sign": {"agree": 2, "disagree": 0}, "on_each_pair's_order": {"agree": 1, "disagree": 0}, "mean_difference": -0.055, "mean_absolute_difference_as_percent_of_the_mean_size": 6.5, "mean_absolute_difference_in_changes_between_members_as_percent_of_their_mean_size": 44.8}}}]}